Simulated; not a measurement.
{"formula": "BaGeN", "space_group": "C2/m", "property": "magnetic ground state among collinear orders", "method": {"name": "r²SCAN", "program": "dft", "known_error": "On metals with no moment on V to Ni or in an f shell in our tests, it told rightly whether a magnet has a net moment or is an antiferromagnet in 4 of 7, gave moments to 7 of 18 that have no magnetic order, and made weak magnets' moments several times too large. Its competing phases and elements may have used any of our builds. Put on one zero, their energies agreed within 0.13 meV per atom in nine of ten, but about one magnetic run in fifty ended in another state."}, "notes": ["The moments are spins alone, and a site's is that within a sphere whose radius is about 0.4 of its atom's shortest bond."], "caution": "Some of these results are doubtful; see the notes after them.", "values": {"magnetic_order": "antiferromagnetic", "kind_of_order_is_decided_in_this_method": true, "net_moment_μB_per_formula_unit": 0.0, "site_moments_μB": {"N": [0.21, -0.21]}, "list_of_orders": [{"order": "spins opposed in all of the N–N pairs at 3.43 Å and none at 8.67 Å", "energy_meV_per_magnetic_atom": -33}, {"order": "the ground state's order (spins opposed in all of the N–N pairs at 3.43 Å and all at 8.67 Å)", "energy_meV_per_magnetic_atom": -32}, {"order": "weak moments", "energy_meV_per_magnetic_atom": -11.2}, {"order": "no moments", "energy_meV_per_magnetic_atom": 0}]}, "structure": {"cell": {"a": 7.392, "b": 4.207, "c": 9.162, "beta": 101.19}, "sites": [["Ba", "4i", 0.0781, 0, 0.3016], ["Ge", "4i", 0.32, 0, 0.9478], ["N", "4i", 0.4205, 0, 0.4632]], "relaxed_in": "r²SCAN", "starting_structure": "a calculated one from the Alexandria database"}, "ground_state": {"method": "r²SCAN", "program": "dft", "energy_above_hull_meV_per_atom": 77}, "notes_on_the_results": {"notes": ["By their coarse meshes of k-points, the list's energies can be several meV off.", "Spins are parallel out to 1.24 Å, and opposed in all of the N–N pairs at 3.45 Å and in none at 4.21 Å. The spins form alternating (1 0 −1) layers, 3.1 Å apart. Only some starts reach its moments, and DFT often gives such a metal moments that the real one lacks, so this one's may not be real.", "This is the lowest state found from six collinear starts. The list's distances and energies, per N, are from rougher runs with fewer k-points, on the structure relaxed from parallel spins. With the two compared states relaxed and with the full k-points, this state lies 45 meV per N below the state without moments. The order that is lowest in the list ends 0.1 meV per N above this one.", "The ground state's bands, in r²SCAN, touch or overlap only slightly, and that functional can close a real gap."]}}